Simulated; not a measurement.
{"formula": "GaAl3O6", "space_group": "P-1", "property": "point defect", "of": {"defect": "F on O's site", "site": ["O", "2i", 0.1165, 0.8329, 0.6678]}, "method": {"name": "r²SCAN supercell at one k-point, searched from several starting structures in PBEsol, corrected for its size, and set against HSE06's band edges, with the energies of the states that are stable or nearly so from a larger supercell of 240 atoms", "program": "VASP 6.6.1, with our DFT code for the band edges and the permittivity, and pydefect 0.10.1 for the correction", "known_error": "Twenty donors' levels were 0.15 eV from measured ones on average, but the seven deeper than 0.1 eV were 0.4 off and the worst 1.4; formation energies were 0.5 eV off for Schottky and Frenkel pairs, nearly all in halides, and a like calculation of neutral oxygen vacancies was 0.8 eV off; those tests had no larger supercell."}, "notes": ["Only the nearest neighbours are listed, so longer bonds may be left out. An element's sites are numbered in the order in which the structure lists them. HSE06 often makes so wide a gap too narrow, by a few tenths of an eV or, in the widest, by over 2 eV, so levels may lie further from one edge or both than is given, and one just inside the true gap may be missed. The edges' error also passes into the formation energies of charged states, and of those with a shallow or localised carrier.", "The remaining notes are on the crystal's structure and ground state.", "The gap in r²SCAN is typically 20 to 30% too narrow, by our tests."], "caution": "Some of these results are doubtful; see the notes after them.", "values": {"host_band_gap_eV": 5.76, "stable_charges": [1, 0], "further_charges_may_be_stable": true, "transition_levels": [{"charges": "+1/0", "above_valence_band_eV": null, "below_conduction_band_eV": null}], "formation_energy_with_fermi_level_at_valence_band_top_eV": {"+1": -2.56, "0": null, "-1": 7.93}, "formation_energy_with_fermi_level_in_mid_gap_eV": 0.32, "growth_for_these_energies": {"favours_the_defect": "most", "chemical_potentials_from_elements_at_0_K_eV": {"F": -4.08, "O": -3.36}, "in_equilibrium_with": ["the phases into which the crystal would decompose, in its place", "solid Al₂O₃ from the Materials Project", "solid AlF₃ from the Materials Project", "solid GaO from our own calculations"]}, "unpaired_electrons": {"+1": 0, "0": 1}}, "structure": {"cell": {"a": 5.67, "b": 5.864, "c": 6.13, "alpha": 76.17, "beta": 76.28, "gamma": 89.99}, "sites": [["Ga", "2i", 0.2041, 0.2051, 0.181], ["Al", "2i", 0.2035, 0.7043, 0.1822], ["Al", "2i", 0.3173, 0.0799, 0.6822], ["Al", "2i", 0.3179, 0.579, 0.6813], ["O", "2i", 0.1093, 0.3299, 0.6803], ["O", "2i", 0.1165, 0.8329, 0.6678], ["O", "2i", 0.2577, 0.5078, 0.003], ["O", "2i", 0.2586, 0.9907, 0.0034], ["O", "2i", 0.433, 0.6613, 0.3453], ["O", "2i", 0.4389, 0.1643, 0.3518]], "relaxed_in": "r²SCAN", "starting_structure": "an ordered model of a disordered alloy, made by putting other elements into a structure from the Materials Project or the Crystallography Open Database and relaxing it with the learned potential PET-OMat"}, "ground_state": {"method": "r²SCAN", "program": "our DFT code", "energy_above_hull_meV_per_atom": 12, "magnetic_order": "none"}, "notes_on_the_results": {"notes": ["Charges from +1 to −1 were calculated, in a supercell of 120 atoms whose images lie 10.2 Å apart. There, at one mean-value k-point, away from Γ, VASP relaxed 35 defect structures with PBEsol, and then, with r²SCAN, the best at each charge that the defect held. A relaxation stops, often at its first step in the second functional, once it is predicted to gain under 4 meV more in the first or 8 meV in the second, and that gain is counted. One that runs out of steps may have up to 50 meV left. The size correction (after Kumagai and Oba) uses a static permittivity of 8.2 to 9.6 by axis. Each of three sites of O had its own search through the charges. The numbers here are for the site O2, on which the defect costs least in r²SCAN, to within 0.05 eV, at a charge of 0. Of the six sites that O has, only three were calculated.", "Aligned by the mean electrostatic potential, HSE06's valence-band top lies 0.90 eV below r²SCAN's, and its conduction-band bottom 0.22 eV above r²SCAN's, whose gap is 4.64 eV with the supercell's settings. Unless it is said below, a deep level stays put while those edges move, so its depth changes by that edge's shift.", "With r²SCAN, VASP also relaxed the states that are stable or nearly so in a larger supercell, of 240 atoms whose images lie 14.1 Å apart, and corrected them likewise. That changed their energies by 0.00 eV at +1, +0.01 eV at 0 with the electron trapped and +0.02 eV at −1. The results include those changes, while the structures, the relaxation that follows a capture and any other state's energy are the first cell's. Counting from the valence-band top, the first cell alone gave (+1/0) at 4.52 eV. Not all of that is settled.", "It isn't known whether the defect can turn negative.", "At a charge of +1, it has 1 Ga at 1.95 Å and 2 Al at 2.05 Å, where O had 1 Ga at 1.82 Å and 2 Al at 1.87 Å. At a charge of 0 the defect has the localised electron. 48% of its orbital is on one Ga, with 31% in all on three O and 9% on one F nearby. The Ga's 3 bonds to O, of 1.79 to 1.82 Å, lengthen by 0.09 Å, and its bond to F, of 1.95 Å, lengthens by 0.25 Å.", "At a charge of −1 it or the atoms near it can rearrange, but the best such structure that was found misses being stable by 0.21 eV where it comes nearest: it has 1 Al at 1.85 Å and 1 Ga at 2.08 Å, where O had 1 Ga at 1.82 Å and 2 Al at 1.87 Å (of which 1 Ga is now 2.47 Å away and 2 Al are now 2.50 to 2.64 Å away), and lies 1.4 Å off the site.", "These energies put the crystal 12 meV per atom above its competing phases of other formulas, which is within the functional's error, so it is taken as level with them, which narrows the chemical potentials' range or fixes them.", "The following capture's numbers are only for information, and aren't settled, since the energy of one of its two charges isn't. At a charge of 0 the defect can capture a hole from the valence-band top, which frees 4.52 eV. The atoms then move, by 2.4 amu^½ Å in mass-weighted distance, and give 1.69 eV to phonons, so the emission peaks at 2.83 eV. Of that relaxation, 0.39 eV is the correction for the cell's size, mostly for the ions' polarisation beyond it. The motion and its forces are only those within the cell. By the forces that set off that motion, the phonons' mean energy is 71 meV, and so the Huang–Rhys factor is 24. That makes the band 0.81 eV wide at half its height in the cold, and 0.87 eV at 300 K. The two states' parabolas cross 1.2 eV up, which is the classical barrier to capture without light. Any error in HSE06's gap passes into these energies.", "The levels on the other sites are only for information, and are from r²SCAN's energies in the first supercell, counted from HSE06's valence-band top. On O6 it costs 0.35 eV more in mid-gap, and has (+1/0) at 4.71 eV. On O3 it costs 0.41 eV more in mid-gap, and has (+1/0) at 4.30 eV; (0/−1) unsettled at 5.59 eV.", "At a charge of 0 the electron is loosely trapped. In our tests such ones came out up to 1.1 eV deeper than in HSE06, so that charge's energy and levels aren't settled.", "These numbers aren't settled, and are only for information. With the Fermi level at the valence-band top, the formation energy came out at 1.96 eV at a charge of 0. A localised carrier's energy is from an orbital of the distorted cell without it, and moves with its band edge from r²SCAN to HSE06. Counted from the valence-band top, the runs put the level (+1/0) at 4.52 eV.", "F₂ and O₂ are taken as no richer than at 1000 K and 1 bar, and all else is at 0 K. With the Fermi level less than 2.56 eV above the valence-band top its energy is below zero, so it would form until it had pushed the Fermi level back."]}, "run_times": {"this_property": ["Our DFT code, r²SCAN single point (20 atoms, 48 k-points): 9 s on 4 vCPUs (Intel Xeon 6975P-C).", "Our DFT code, HSE06 single point with band energies (20 atoms, 36 k-points, bands at 6 k-points): 82 s on 16 vCPUs (AMD EPYC).", "Our DFT code, r²SCAN single point with band energies (20 atoms, 100 k-points, bands at 4 k-points): 10 s on 4 vCPUs (AMD EPYC 9R45).", "Our DFT code, r²SCAN DFPT Γ-point phonons, permittivity and Born charges with their ground state (20 atoms, 48 k-points, further k-points of its own for the field's response): 4 s on one H100 GPU.", "pydefect, finite-size charge corrections, 43 runs: 2 to 4 s each on 4 vCPUs, summing to 2.0 min.", "Its runs, timed or not, include those on the perfect crystal, and any on an element, but not those behind its hull of competing phases."]}}